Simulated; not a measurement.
{"formula": "SnV2Br6", "space_group": "C2/m", "property": "magnetic ground state among collinear orders", "method": {"name": "r²SCAN+U+rVV10 (U = 1 eV on V)", "program": "dft", "known_error": "On oxides and halides with a U in our tests, it told rightly whether a magnet has a net moment or is an antiferromagnet in 158 of 184, missed measured ordered moments by 0.3 μB on average, and gave an order to 10 of 11 that really have none. Its competing phases and elements may have used any of our builds. Put on one zero, their energies agreed within 0.13 meV per atom in nine of ten, but about one magnetic run in fifty ended in another state."}, "notes": ["The moments are spins alone, and a site's is that within a sphere whose radius is about 0.4 of its atom's shortest bond.", "The values with spin–orbit coupling rest on a further run, with no atom moved and the spins started along c. All the others leave it out.", "In our tests on five chlorides and bromides, the gap in r²SCAN with a U was up to 1.5 eV too narrow."], "caution": "Some of these results are doubtful; see the notes after them.", "structure": {"cell": {"a": 14.521, "b": 3.915, "c": 9.343, "beta": 103.11}, "sites": [["Sn", "2a", 0, 0, 0], ["V", "4i", 0.3265, 0, 0.6562], ["Br", "4i", 0.0455, 0, 0.3268], ["Br", "4i", 0.3014, 0, 0.3663], ["Br", "4i", 0.3441, 0, 0.9461]], "relaxed_in": "r²SCAN+U+rVV10 (U = 1 eV on V)", "starting_structure": "a calculated one from the Alexandria database"}, "values": {"magnetic_order": "antiferromagnetic", "kind_of_order_is_decided_in_this_method": true, "net_moment_μB_per_formula_unit": 0.0, "site_moments_μB": {"V": [2.59, -2.59]}, "with_spin_orbit": {"sizes_of_spin_moments_μB": {"V": 2.59}}, "without_it_on_the_same_k_points": {"sizes_of_spin_moments_μB": {"V": 2.59}}, "list_of_orders": [{"order": "spins opposed in all of the V–V pairs at 3.85 Å, none at 6.34 Å and all at 7.18 Å", "energy_meV_per_magnetic_atom": -2.5}, {"order": "spins opposed in all of the V–V pairs at 3.85 Å, none at 6.34 Å and none at 7.18 Å", "energy_meV_per_magnetic_atom": -2.5}, {"order": "spins opposed in all of the V–V pairs at 3.85 Å, all at 6.34 Å and none at 7.18 Å", "energy_meV_per_magnetic_atom": -2.5}, {"order": "the ground state's order (spins opposed in all of the V–V pairs at 3.85 Å, all at 6.34 Å and all at 7.18 Å)", "energy_meV_per_magnetic_atom": -2.4}, {"order": "parallel spins", "energy_meV_per_magnetic_atom": 0}]}, "ground_state": {"method": "r²SCAN+U+rVV10", "program": "dft", "energy_above_hull_meV_per_atom": 42}, "notes_on_the_results": {"notes": ["By their coarse meshes of k-points, the list's energies can be several meV off.", "Spins are opposed in all of the V–V pairs at 3.79 Å and in none at 3.92 Å. The spins form alternating (001) layers, 2.8 to 6.3 Å apart.", "This is the lowest state found from 18 collinear starts. The list's distances and energies, per V, are from rougher runs with fewer k-points, on the structure relaxed from parallel spins. With the two compared states relaxed and with the full k-points, this state lies 5.3 meV per V below parallel spins. The order that is lowest in the list has no final run to set against this one, so the pattern of the opposed spins is in doubt. The list leaves out further states, from −0.8 up."]}}